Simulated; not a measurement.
{"formula": "Sr6YFe(BO3)6", "space_group": "R-3", "property": "surface energy and band edges", "of": {"face": "(1 1 -2 0)", "termination": "SrO, with Sr at 0.81 Å beneath it as cut"}, "method": {"name": "r²SCAN+U (U = 2.5 eV on Fe) on a slab, with HSE06 for the band edges that are marked so", "program": "dft", "known_error": "Magnets with a gap are untested, and on ten faces of other crystals ionisation energies were on average 0.8 eV too low in r²SCAN and 0.4 eV off in HSE06, and up to 1.7 and 1.1 too low. No slab in those tests had a U."}, "notes": ["The slab was started in the crystal's magnetic order, and no other was tried at the face.", "The band edges are the crystal's own, and leave out the face's states in the gap.", "The moments are sizes, for each element's outermost atoms, however deep those lie. Each is within a sphere whose radius is about 0.4 of its atom's shortest bond, so a change in that bond at the face changes the value by that alone.", "The cut isn't flat, but goes round some atoms.", "The cut breaks 27.8 Sr–O (2.53 to 2.88 Å) bonds per nm², for the two new faces together.", "With a U, the d or f electrons at a face may have several states, and no other was sought.", "The slab is bare and stoichiometric. A learned potential (PET-OMat) chose its cut and starting positions, from which r²SCAN+U relaxed it, with its middle held. A reconstruction may have been missed.", "The remaining notes are on the crystal's structure and ground state.", "In our tests on oxides, the gap in r²SCAN with a U missed measured ones by 0.5 eV on average, and was about as often too wide as too narrow.", "r²SCAN+U can choose the wrong magnetic order, or give one to a crystal that really has none."], "caution": "Some of these results are doubtful; see the notes after them.", "values": {"surface_energy_J_per_m2": 1.01, "ionisation_energy_eV": 4.16, "electron_affinity_eV": 1.44, "ionisation_energy_hse06_eV": 4.96, "electron_affinity_hse06_eV": 1.1, "gap_at_face_eV": 2.42, "filled_surface_states_above_valence_top_eV": 0.29, "tensile_surface_stress_averaged_over_directions_N_per_m": 0.6, "outer_atoms_move_out_from_slab_middle_A": {"Sr": -0.2, "O": 0.0}, "moment_within_spheres_of_topmost_atoms_μB": {"Fe": 4.01}, "their_moment_within_spheres_in_the_crystal_μB": {"Fe": 4.05}}, "structure": {"cell": {"a": 12.202, "c": 9.182}, "sites": [["Sr", "18f", 0.043, 0.4714, 0.3062], ["Y", "3a", 0, 0, 0], ["Fe", "3b", 0, 0, 0.5], ["B", "18f", 0.0574, 0.1939, 0.2403], ["O", "18f", 0.0055, 0.263, 0.1904], ["O", "18f", 0.0341, 0.872, 0.1496], ["O", "18f", 0.0461, 0.1596, 0.386]], "relaxed_in": "r²SCAN+U (U = 2.5 eV on Fe)", "starting_structure": "a calculated one from the Materials Cloud three-dimensional crystals database, as copied in the data set Massive Atomic Diversity", "slab": {"atoms": 96, "thickness_A": 18.3, "surface_cell": {"a": 7.68, "b": 9.18, "gamma": 66.5}}}, "ground_state": {"method": "r²SCAN+U", "program": "dft", "energy_above_hull_meV_per_atom": 0, "magnetic_order": "ferromagnetic", "kind_of_order_is_decided_in_this_method": false}, "notes_on_the_results": {"notes": ["Relaxing moves Sr atoms by up to 1.2 Å, so the values are of a face that has rearranged, and may no longer end as it was cut.", "The remaining notes are on the crystal's structure and ground state.", "The magnetic order is undecided, since the lowest states are too close to rank with confidence. The spins lie 7.7 Å or more apart and hardly couple, so they would be paramagnetic at all but the lowest temperatures."]}, "run_times": {"this_property": ["The learned potential PET-OMat, first guess at the structure, which DFT may not use (32 atoms): 19 s on 4 vCPUs (Intel Xeon).", "The learned potential PET-OMat, screening and relaxations of candidate slabs, 6 runs: from 12 s (at most 96 atoms) to 14 min (at most 200 atoms, 8 faces) on 16 vCPUs (AMD EPYC), summing to 35 min.", "r²SCAN+U single point, 13 runs (spin-polarised): from 11 s (32 atoms, 54 k-points) to 11 min (160 atoms, 9 k-points, cell with vacuum) on 16 vCPUs (AMD EPYC), summing to 30 min.", "r²SCAN+U single point, 2 runs (spin-polarised, cell with vacuum): 12 min (96 atoms, 64 k-points) and 21 min (160 atoms, 36 k-points) on 32 vCPUs (AMD EPYC).", "r²SCAN+U relaxation in a fixed cell, 4 runs (spin-polarised, cell with vacuum): from 1.8 min (64 atoms, 6 k-points, 9 steps) to 7.0 min (256 atoms, 3 k-points, 8 steps) on 16 vCPUs (AMD EPYC), summing to 15 min.", "r²SCAN+U single point with band energies, 3 runs (spin-polarised): from 9 s (32 atoms, 3×3×3 k-mesh, bands at 1 k-point) to 11 min (256 atoms, 3 k-points, bands at 11 k-points, cell with vacuum) on 16 vCPUs (AMD EPYC), summing to 14 min.", "HSE06 single point with band energies (32 atoms, 3×3×3 k-mesh, bands at 3 k-points, spin-polarised): 1.7 min on 16 vCPUs (AMD EPYC).", "HSE06 single point (64 atoms, 4 k-points, spin-polarised, cell with vacuum): 57 min on 16 vCPUs (AMD EPYC).", "Together these used 59 vCPU-hours.", "These runs were for 4 cuts of its faces together."]}}